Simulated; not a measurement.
{"formula": "Mo3Ga", "space_group": "Pm-3n", "property": "electron–phonon coupling and superconductivity", "method": {"name": "Harmonic phonons and their coupling to the electrons by linear response in r²SCAN, without spin–orbit coupling, and then the isotropic Eliashberg equations, with an assumed μ* of 0.13, the conventional value (arXiv:cond-mat/9604124), which we take at the phonons' root mean square energy", "program": "dft", "known_error": "In our tests on 39 superconductors it gave 0.3 to 5.5 times the measured transition temperature, and typically 1.3 times, on 20 its λ was typically 1.5 times the value inferred from experiment, and a few metals that hardly superconduct, or don't, got transitions of up to 12 K."}, "notes": ["The mesh of phonons stands for a supercell 15 Å wide. The electrons' smearing of 0.4 eV, with which the phonons were calculated, can hide a weak charge-density wave. For the sums over the Fermi surface, the phonons and their coupling were interpolated onto a much denser mesh.", "Our own script gets the gap at 0 K, which is Δ and not 2Δ, from the isotropic transition by Mitrović's fit, the coherence length from that gap, and the penetration depth from λ and the plasma energy, as means over directions for a crystal without defects."], "caution": "Some of these results are doubtful; see the notes after them.", "structure": {"cell": {"a": 4.939}, "sites": [["Mo", "6c", 0.25, 0, 0.5], ["Ga", "2a", 0, 0, 0]], "relaxed_in": "r²SCAN", "starting_structure": "a measured one from the Crystallography Open Database"}, "values": {"electron_phonon_coupling_lambda": 0.42, "lambda_by_the_element_that_moves": {"Mo": 0.34, "Ga": 0.08}, "three_lowest_branches_share_of_lambda_percent": 11, "most_strongly_coupled_share_of_the_zone_that_gives_half_of_lambda_percent": 44, "superconducting_temperature_K": 0.68, "superconducting_temperature_at_other_mu_star_K": {"0.10": 1.5, "0.16": 0.25}, "superconducting_temperature_anisotropic_K": 0.7, "superconducting_temperature_by_mcmillans_formula_K": 0.75, "superconducting_temperature_by_allen_and_dynes_formula_K": 0.76, "superconducting_gap_meV": 0.1, "london_penetration_depth_nm": 54, "coherence_length_nm": 700, "sommerfeld_coefficient_with_phonon_enhancement_mJ_per_K2_per_mol_of_formula_units": 6.1, "states_of_both_spins_at_fermi_level_per_eV_per_atom": 0.45, "plasma_energy_eV": 4.3, "root_mean_square_fermi_speed_1e6_m_per_s": 0.49, "coupling_weighted_logarithmic_mean_phonon_energy_meV": 23, "coupling_weighted_root_mean_square_phonon_energy_meV": 25, "lambda_times_mean_square_phonon_energy_meV2": 260, "phonon_energy_below_which_half_of_lambda_lies_meV": 23, "highest_phonon_energy_meV": 37}, "measured": ["The measured superconducting critical temperature is 0.76 K (quoted by Alekseevskiĭ, Soviet Physics Uspekhi, 1968).", "Measured: superconducting temperature 0.76 K (A15)."], "ground_state": {"method": "r²SCAN", "program": "dft", "energy_above_hull_meV_per_atom": 0, "magnetic_order": "none"}, "notes_on_the_results": {"notes": ["The anisotropic transition temperature is from equations that let the gap vary over the Fermi surface, and follow the density of states away from the Fermi level. At a quarter of that temperature, the middle 90% of the states at the Fermi level have gaps of 0.088 to 0.122 meV, a spread of 32% of their mean. With a transition under 1 K, that spread is unsure, and isn't among the values.", "With an eighth of the points on the mesh for the Fermi surface, λ comes out 1% lower, and the transition within 0.1 K. The full mesh's density of states is within 3% of the converged one. The phonons' own mesh wasn't refined. The phonons were calculated directly at none of the wavevectors that would double the primitive cell, so an instability there could be missed."]}, "run_times": {"this_property": ["r²SCAN single point, 2 runs (8 atoms): 4 s (5×5×5 k-mesh) and 6 s (686 k-points) on 4 vCPUs (AMD EPYC).", "r²SCAN relaxation (8 atoms, 500 k-points, 2 steps): 7 s on 4 vCPUs (AMD EPYC).", "r²SCAN DFPT electron–phonon coupling with its ground state, Boltzmann resistivity and Eliashberg equations (8 atoms, 6×6×6 k-mesh, 3×3×3 q-mesh, 18×18×18 fine k- and q-mesh): 3.8 min on 60 vCPUs (Intel Xeon).", "Together these used 3.8 vCPU-hours."]}}